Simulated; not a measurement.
{"formula": "KBiGeS3", "space_group": "P2_1/m", "property": "spin–orbit splittings at the band edges", "method": {"name": "r²SCAN with spin–orbit coupling", "program": "dft", "known_error": "In our tests on 11 semiconductors with no atom heavier than tellurium, r²SCAN's split-off energies were typically 5% under the measured ones (in Carrier and Wei, arXiv:cond-mat/0403409), while its gaps are usually too narrow, and its spin splittings have had only one test against measurement (Sakano et al., arXiv:1205.3005)."}, "notes": ["The bands, and so the gap, were made self-consistent with spin–orbit coupling, with no atom moved.", "The crystal has an inversion, which with time reversal keeps every level twofold, so no band's spins are split.", "Coordinates of k are in the reciprocal axes of the conventional cell.", "The remaining notes are on the crystal's structure and ground state.", "Without spin–orbit coupling, the gap in r²SCAN+rVV10 of a compound of Pb, Bi or Po can be far wider than the real one, as it is in PbTe and Bi₂Te₃.", "With spin–orbit coupling a gap in r²SCAN+rVV10 is usually too narrow, so it needn't be nearer the real one than the gap without."], "values": {"r²SCAN_gap_without_the_coupling_eV": 1.24, "r²SCAN_gap_with_the_coupling_eV": 0.98, "valence_top_at": "near k = (0.5, 0.15, 0)", "conduction_bottom_at": "near k = (0.17, 0, −0.42)", "valence_spin_splitting_meV": 0, "valence_spin_splitting_coefficient_α_eV_Å": 0, "conduction_spin_splitting_meV": 0, "conduction_spin_splitting_coefficient_α_eV_Å": 0}, "structure": {"cell": {"a": 8.134, "b": 3.887, "c": 10.83, "beta": 107.2}, "sites": [["K", "2e", 0.251, 0.25, 0.2953], ["Bi", "2e", 0.6443, 0.25, 0.154], ["Ge", "2e", 0.1262, 0.25, 0.5598], ["S", "2e", 0.0856, 0.25, 0.7609], ["S", "2e", 0.6063, 0.25, 0.8855], ["S", "2e", 0.6677, 0.25, 0.4175]], "relaxed_in": "r²SCAN+rVV10", "starting_structure": "a calculated one from the Alexandria database"}, "ground_state": {"method": "r²SCAN+rVV10", "program": "dft", "energy_above_hull_meV_per_atom": 71, "magnetic_order": "none"}, "notes_on_the_results": {"notes": ["Without the coupling, neither edge is a threefold level that lies clear of the other bands, so no split-off energy is given."]}, "run_times": {"this_property": ["r²SCAN single point, 2 runs (12 atoms): 8 s (30 k-points) and 23 s (120 k-points) on 4 vCPUs (Intel Xeon).", "r²SCAN single point with band energies (12 atoms, 30 k-points, bands at 70 k-points): 4 s on 16 vCPUs (AMD EPYC).", "r²SCAN single point with band energies, 2 runs (12 atoms, 30 k-points): 19 s (bands at 35 k-points) and 21 s (bands at 42 k-points) on 4 vCPUs (Intel Xeon).", "r²SCAN+SOC single point with band energies (12 atoms, 30 k-points, with a search for the band edges over many further k-points): 11 s on 16 vCPUs (Intel Xeon).", "Together these used 8.7 vCPU-minutes."]}}